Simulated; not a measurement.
{"material": "PbZr₀.₂₅Hf₀.₇₅O₃/Sr₀.₅Pb₀.₅SnO₃ on PbZr₀.₅Hf₀.₅O₃(001)", "family": "junctions of perovskite oxides", "design": {"substrate": "PbZr0.5Hf0.5O3", "face": "001", "first": "PbZr0.25Hf0.75O3", "second": "Sr0.5Pb0.5SnO3"}, "junction": "PbZr₀.₂₅Hf₀.₇₅O₃/Sr₀.₅Pb₀.₅SnO₃ on PbZr₀.₅Hf₀.₅O₃(001)", "structure": "perovskite", "substrate": "PbZr₀.₅Hf₀.₅O₃", "face": "(001)", "method": {"program": "dft", "version": "0.2.0 for most permittivities and relaxations of superlattices", "settings": "PAW at 520 eV. Each layer is relaxed in r²SCAN as a strained bulk crystal. Its band edges are those of a dielectric-dependent hybrid, which is PBE0 with its share of exact exchange set once to the inverse of the layer's electronic permittivity in r²SCAN. r²SCAN adds the shifts from a finer k-mesh and from spin–orbit coupling. The potentials at the atoms of an r²SCAN superlattice line up the two layers, whose middles are held while the interfaces relax, and the barriers are the mean of its two interfaces'."}, "check_against_measurements": {"summary": "The barrier for holes was compared with five measured junctions (Schafranek et al., 2011; Treske et al., 2015; Baniecki et al., 2017; Kim et al., 2019; Hoffmann et al., 2026), which are too few for a verdict. Two of the five are photoemission values that their authors think 0.3 and 0.4 eV too small, and two more junctions were left out since laboratories disagree. Its mean error was 0.58 eV in a value, more than the measured values' mean size of 0.34 eV, and 0.43 eV in a change between two junctions, which beats predicting no change (0.73 eV) only through one of the five. Two barriers calculated as 1.1 eV were measured as 0.16 and 0.30 eV, and one calculated as −0.54 eV as 0.15 eV. HSE06, which hadn't been chosen beforehand, did better on the same five, with 0.37 eV in a value and 0.16 eV in a change. The barrier for electrons did worse than predicting no change, with a mean error of 1.2 eV on six junctions, whose values were derived from valence offsets and gaps, or from tunnelling fits that their authors call underestimates (Kim et al., 2017 and 2019; Cho et al., 2021). Alloys and the gaps are unchecked.", "properties": {"barrier for holes": {"bar": "missed, with too few cases, an error in a change of 0.43 eV, against a bar of 0.35 and 0.73 for predicting no change, and an error in a value of 0.58 eV, against a bar of 0.17", "least_change_taken_as_resolved": "0.75 eV"}}, "failed": {"barrier for electrons": "an error in a change of 0.83 eV, against a bar of 0.13 and 0.27 for predicting no change"}}, "warnings": "An alloy is one small ordered cell, the interfaces are undoped, and the atoms don't vibrate. Whether a layer could be grown, or would relax its strain, separate or take another structure, is untested. Each bulk layer keeps a centre of inversion, so a ferroelectric is calculated unpolarised. The superlattice's free planes can polarise. In five junctions with a titanate, barring their moves in the plane changed the r²SCAN line-up by up to 0.05 eV. Relaxed in the DFT code's r²SCAN, eleven alloys' lattice constants lay from 0.1% below to 0.8% above the interpolated ones, so an alloy's strains can be out by that much. Two B cations in equal amounts are in rock-salt order, whose gap may be far from a random alloy's. The layers share an AO plane at one interface and a BO₂ plane at the other, and the barriers are the mean of the two. Those planes leave no charge even where the cations' valences differ, so any electron gas is left out.", "definitions": "The barrier for electrons is the second layer's conduction edge less the first's, and that for holes is the first's valence edge less the second's. Of the four methods, the last is the result, and the only one that the check against measurements speaks of. The substrate only sets the lattice in the plane. Strain is positive under tension, against a lattice that in an alloy is interpolated linearly between calculated ones.", "barriers_from_the_first_layer_into_the_second_eV": {"r²SCAN": {"electrons": -1.079, "holes": 0.076}, "HSE06": {"electrons": -1.109, "holes": 0.21}, "dielectric-dependent hybrid": {"electrons": -1.023, "holes": 0.367}, "that hybrid with spin–orbit coupling": {"electrons": -0.672, "holes": 0.358}}, "calculated_alignment": "staggered (type II)", "layers": [{"material": "PbZr₀.₂₅Hf₀.₇₅O₃", "is_an_ordered_model_of_an_alloy": true, "strains_along_the_cell_vectors_in_the_plane_percent": [0.14, 0.14], "principal_strains_in_the_plane_percent": [0.14, 0.14], "strain_along_the_growth_percent": -0.21, "mean_bonds_A": {"Zr–O": 2.104, "Hf–O": 2.091}, "mean_B_O_B_angles_degrees": {"in the plane": 159.1, "across the plane": 158.5}, "electronic_permittivity_r2scan": 5.81, "share_of_exact_exchange": 0.172, "orbitals_of_the_edges_r2scan": {"valence": {"O 2p": 0.766, "Pb 6s": 0.225}, "conduction": {"O 2s": 0.148, "O 2p": 0.064, "Zr 4d": 0.025, "Hf 5s": 0.007, "Hf 6s": 0.005, "Hf 5d": 0.057, "Pb 6p": 0.688}}, "gap_eV": {"r²SCAN": 3.085, "HSE06": 3.658, "dielectric-dependent hybrid": 3.8, "that hybrid with spin–orbit coupling": 3.446}, "structure_before_relaxing_A": {"symbols": ["O", "O", "O", "O", "O", "O", "O", "O", "O", "O", "O", "O", "Zr", "Hf", "Hf", "Hf", "Pb", "Pb", "Pb", "Pb"], "cell": [[5.83, 0.0, 0.0], [0.0, 5.83, 0.0], [0.0, 0.0, 8.22622]], "positions": [[1.31175, 1.60325, -0.205669], [4.22675, 1.31175, 0.205669], [1.60325, 4.51825, -0.205669], [4.51825, 4.22675, 0.205669], [0.29148, 0.0, 2.056555], [2.62352, 2.915, 2.056555], [1.31175, 1.60325, 4.318779], [4.22675, 1.31175, 3.907441], [1.60325, 4.51825, 4.318779], [4.51825, 4.22675, 3.907441], [-0.29148, 0.0, 6.169665], [3.20648, 2.915, 6.169665], [0.0, 0.0, 0.0], [2.915, 2.915, 0.0], [0.0, 0.0, 4.11311], [2.915, 2.915, 4.11311], [2.915, 0.0, 2.056555], [0.0, 2.915, 2.056555], [2.915, 0.0, 6.169665], [0.0, 2.915, 6.169665]]}, "structure_after_relaxing_A": {"symbols": ["O", "O", "O", "O", "O", "O", "O", "O", "O", "O", "O", "O", "Zr", "Hf", "Hf", "Hf", "Pb", "Pb", "Pb", "Pb"], "cell": [[5.83, 0.0, 0.0], [-0.0, 5.83, 0.0], [-0.001525, -0.005248, 8.21563]], "positions": [[1.277905, 1.640975, 7.917914], [4.180339, 1.278819, 0.295058], [1.648136, 4.545933, 7.920571], [4.55057, 4.183777, 0.297716], [0.39106, 0.032949, 2.062035], [2.529056, 2.950593, 2.054507], [1.303781, 1.606387, 4.404183], [4.220182, 1.305145, 3.810983], [1.608293, 4.519606, 4.404647], [4.524694, 4.218365, 3.811447], [5.437415, -0.038198, 6.153595], [3.299419, 2.874158, 6.161122], [0.0, 0.0, -0.0], [2.915, 2.915, -0.0], [-0.000763, -0.002624, 4.107815], [2.914237, 2.912376, 4.107815], [2.957482, -0.062048, 2.058256], [-0.046519, 2.857046, 2.061692], [2.870993, 0.0568, 6.157374], [0.044994, 2.967706, 6.153937]]}}, {"material": "Sr₀.₅Pb₀.₅SnO₃", "is_an_ordered_model_of_an_alloy": true, "strains_along_the_cell_vectors_in_the_plane_percent": [1.55, 1.55], "principal_strains_in_the_plane_percent": [1.55, 1.55], "strain_along_the_growth_percent": -1.39, "mean_bonds_A": {"Sn–O": 2.075}, "mean_B_O_B_angles_degrees": {"in the plane": 160.7, "across the plane": 156.4}, "electronic_permittivity_r2scan": 4.76, "share_of_exact_exchange": 0.21, "orbitals_of_the_edges_r2scan": {"valence": {"O 2p": 0.807, "Pb 6s": 0.184}, "conduction": {"O 2s": 0.145, "O 2p": 0.268, "Sn 5s": 0.53, "Sr 5s": 0.016, "Pb 6s": 0.038}}, "gap_eV": {"r²SCAN": 2.082, "HSE06": 2.759, "dielectric-dependent hybrid": 3.144, "that hybrid with spin–orbit coupling": 3.132}, "structure_before_relaxing_A": {"symbols": ["O", "O", "O", "O", "O", "O", "O", "O", "O", "O", "O", "O", "Sn", "Sn", "Sn", "Sn", "Sr", "Pb", "Sr", "Pb"], "cell": [[5.83, 0.0, 0.0], [0.0, 5.83, 0.0], [0.0, 0.0, 8.044405]], "positions": [[1.31175, 1.60325, -0.20111], [4.22675, 1.31175, 0.20111], [1.60325, 4.51825, -0.20111], [4.51825, 4.22675, 0.20111], [0.2915, 0.0, 2.011101], [2.6235, 2.915, 2.011101], [1.31175, 1.60325, 4.223313], [4.22675, 1.31175, 3.821092], [1.60325, 4.51825, 4.223313], [4.51825, 4.22675, 3.821092], [-0.2915, 0.0, 6.033304], [3.2065, 2.915, 6.033304], [0.0, 0.0, 0.0], [2.915, 2.915, 0.0], [0.0, 0.0, 4.022203], [2.915, 2.915, 4.022203], [2.915, 0.0, 2.011101], [0.0, 2.915, 2.011101], [2.915, 0.0, 6.033304], [0.0, 2.915, 6.033304]]}, "structure_after_relaxing_A": {"symbols": ["O", "O", "O", "O", "O", "O", "O", "O", "O", "O", "O", "O", "Sn", "Sn", "Sn", "Sn", "Sr", "Pb", "Sr", "Pb"], "cell": [[5.83, 0.0, 0.0], [0.0, 5.83, 0.0], [0.0, 0.0, 8.006549]], "positions": [[1.373646, 1.5407, 7.6815], [4.245734, 1.334878, 0.30644], [1.584266, 4.495122, 7.700109], [4.456354, 4.2893, 0.325049], [0.425899, 0.039879, 2.001637], [2.513278, 2.981053, 2.001637], [1.373646, 1.5407, 4.328324], [4.245734, 1.334878, 3.696835], [1.584266, 4.495122, 4.309715], [4.456354, 4.2893, 3.678226], [5.404101, -0.039879, 6.004912], [3.316722, 2.848947, 6.004912], [0.0, 0.0, -0.0], [2.915, 2.915, -0.0], [0.0, 0.0, 4.003275], [2.915, 2.915, 4.003275], [2.936579, -0.10798, 2.001637], [-0.101985, 2.845689, 2.001637], [2.893421, 0.10798, 6.004912], [0.101985, 2.984311, 6.004912]]}}], "superlattice": {"thicknesses_A": {"PbZr₀.₂₅Hf₀.₇₅O₃": 22.6, "Sr₀.₅Pb₀.₅SnO₃": 26.0}, "atoms_held": [1, 3, 6, 8, 11, 14, 17, 20, 23, 26, 29, 31, 34, 36, 39, 42, 45, 48, 51, 53, 56, 59, 63, 66, 70, 73, 76, 79, 82, 85, 89, 92, 95, 98, 102, 105, 108, 111, 115, 118], "structure_before_relaxing_A": {"symbols": ["O", "O", "O", "O", "O", "O", "O", "O", "O", "O", "O", "O", "O", "O", "O", "O", "O", "O", "O", "O", "O", "O", "O", "O", "O", "O", "O", "O", "O", "O", "O", "O", "O", "Zr", "Zr", "Zr", "Hf", "Hf", "Hf", "Hf", "Hf", "Hf", "Hf", "Hf", "Pb", "Pb", "Pb", "Pb", "Pb", "Pb", "Pb", "Pb", "Pb", "Pb", "Pb", "O", "O", "O", "O", "O", "O", "O", "O", "O", "O", "O", "O", "O", "O", "O", "O", "O", "O", "O", "O", "O", "O", "O", "O", "O", "O", "O", "O", "O", "O", "O", "O", "O", "O", "O", "O", "O", "O", "O", "Sn", "Sn", "Sn", "Sn", "Sn", "Sn", "Sn", "Sn", "Sn", "Sn", "Sn", "Sn", "Sn", "Sr", "Sr", "Sr", "Pb", "Pb", "Pb", "Sr", "Sr", "Sr", "Sr", "Pb", "Pb", "Pb"], "cell": [[5.83, 0.0, 0.0], [-0.0, 5.83, 0.0], [-0.004194, -0.014432, 48.614267]], "positions": [[1.275236, 1.631791, 48.316551], [1.277905, 1.640975, 7.917914], [1.27638, 1.635727, 16.133544], [4.178814, 1.273571, 8.510688], [4.177289, 1.268323, 16.726318], [1.645467, 4.536749, 48.319208], [1.648136, 4.545933, 7.920571], [1.646611, 4.540685, 16.136201], [4.549045, 4.178529, 8.513346], [4.54752, 4.173281, 16.728976], [0.39106, 0.032949, 2.062035], [0.389535, 0.027701, 10.277665], [0.38801, 0.022453, 18.493295], [2.529056, 2.950593, 2.054507], [2.527531, 2.945345, 10.270137], [2.526006, 2.940097, 18.485767], [1.303781, 1.606387, 4.404183], [1.302256, 1.601139, 12.619813], [1.300731, 1.595891, 20.835443], [4.220182, 1.305145, 3.810983], [4.218657, 1.299897, 12.026613], [4.217132, 1.294649, 20.242243], [1.608293, 4.519606, 4.404647], [1.606768, 4.514358, 12.620277], [1.605243, 4.50911, 20.835907], [4.524694, 4.218365, 3.811447], [4.523169, 4.213117, 12.027077], [4.521644, 4.207869, 20.242707], [5.437415, 5.791802, 6.153595], [5.43589, 5.786554, 14.369225], [3.299419, 2.874158, 6.161122], [3.297894, 2.86891, 14.376752], [3.296369, 2.863662, 22.592382], [0.0, 0.0, 0.0], [5.828475, 5.824752, 8.21563], [5.82695, 5.819504, 16.43126], [2.913475, 2.909752, 8.21563], [2.91195, 2.904504, 16.43126], [5.829237, 5.827376, 4.107815], [5.827712, 5.822128, 12.323445], [5.826187, 5.81688, 20.539075], [2.914237, 2.912376, 4.107815], [2.912712, 2.907128, 12.323445], [2.911187, 2.90188, 20.539075], [2.957482, 5.767952, 2.058256], [2.955957, 5.762704, 10.273886], [2.954432, 5.757456, 18.489516], [5.783481, 2.857046, 2.061692], [5.781956, 2.851798, 10.277322], [5.780431, 2.84655, 18.492952], [2.870993, 0.0568, 6.157374], [2.869468, 0.051552, 14.373004], [0.044994, 2.967706, 6.153937], [0.043469, 2.962458, 14.369567], [0.041944, 2.95721, 22.585197], [1.369452, 1.526268, 24.269571], [1.369452, 1.526268, 32.27612], [1.369452, 1.526268, 40.282669], [4.24154, 1.320446, 24.90106], [4.24154, 1.320446, 32.907609], [4.24154, 1.320446, 40.914158], [4.245734, 1.334878, 0.30644], [1.580072, 4.48069, 24.28818], [1.580072, 4.48069, 32.294729], [1.580072, 4.48069, 40.301278], [4.45216, 4.274868, 24.919669], [4.45216, 4.274868, 32.926218], [4.45216, 4.274868, 40.932767], [4.456354, 4.2893, 0.325049], [0.421705, 0.025447, 26.596257], [0.421705, 0.025447, 34.602806], [0.421705, 0.025447, 42.609355], [2.509084, 2.966621, 26.596257], [2.509084, 2.966621, 34.602806], [2.509084, 2.966621, 42.609355], [1.369452, 1.526268, 28.922944], [1.369452, 1.526268, 36.929493], [1.369452, 1.526268, 44.936042], [4.24154, 1.320446, 28.291455], [4.24154, 1.320446, 36.298004], [4.24154, 1.320446, 44.304553], [1.580072, 4.48069, 28.904335], [1.580072, 4.48069, 36.910884], [1.580072, 4.48069, 44.917433], [4.45216, 4.274868, 28.272846], [4.45216, 4.274868, 36.279395], [4.45216, 4.274868, 44.285944], [5.399907, 5.775689, 22.592983], [5.399907, 5.775689, 30.599532], [5.399907, 5.775689, 38.606081], [5.399907, 5.775689, 46.61263], [3.312528, 2.834515, 30.599532], [3.312528, 2.834515, 38.606081], [3.312528, 2.834515, 46.61263], [5.825806, 5.815568, 24.59462], [5.825806, 5.815568, 32.601169], [5.825806, 5.815568, 40.607718], [2.910806, 2.900568, 24.59462], [2.910806, 2.900568, 32.601169], [2.910806, 2.900568, 40.607718], [2.915, 2.915, -0.0], [5.825806, 5.815568, 28.597895], [5.825806, 5.815568, 36.604444], [5.825806, 5.815568, 44.610993], [2.910806, 2.900568, 28.597895], [2.910806, 2.900568, 36.604444], [2.910806, 2.900568, 44.610993], [2.932385, 5.707588, 26.596257], [2.932385, 5.707588, 34.602806], [2.932385, 5.707588, 42.609355], [5.723821, 2.831257, 26.596257], [5.723821, 2.831257, 34.602806], [5.723821, 2.831257, 42.609355], [2.889227, 0.093548, 22.592983], [2.889227, 0.093548, 30.599532], [2.889227, 0.093548, 38.606081], [2.889227, 0.093548, 46.61263], [0.097791, 2.969879, 30.599532], [0.097791, 2.969879, 38.606081], [0.097791, 2.969879, 46.61263]]}, "structure_after_relaxing_A": {"symbols": ["O", "O", "O", "O", "O", "O", "O", "O", "O", "O", "O", "O", "O", "O", "O", "O", "O", "O", "O", "O", "O", "O", "O", "O", "O", "O", "O", "O", "O", "O", "O", "O", "O", "Zr", "Zr", "Zr", "Hf", "Hf", "Hf", "Hf", "Hf", "Hf", "Hf", "Hf", "Pb", "Pb", "Pb", "Pb", "Pb", "Pb", "Pb", "Pb", "Pb", "Pb", "Pb", "O", "O", "O", "O", "O", "O", "O", "O", "O", "O", "O", "O", "O", "O", "O", "O", "O", "O", "O", "O", "O", "O", "O", "O", "O", "O", "O", "O", "O", "O", "O", "O", "O", "O", "O", "O", "O", "O", "O", "Sn", "Sn", "Sn", "Sn", "Sn", "Sn", "Sn", "Sn", "Sn", "Sn", "Sn", "Sn", "Sn", "Sr", "Sr", "Sr", "Pb", "Pb", "Pb", "Sr", "Sr", "Sr", "Sr", "Pb", "Pb", "Pb"], "cell": [[5.83, 0.0, 0.0], [0.0, 5.83, 0.0], [-0.004194, -0.014432, 48.614267]], "positions": [[1.492551, 1.456814, 48.320916], [1.277905, 1.640975, 7.917914], [1.325845, 1.579577, 16.127073], [4.178814, 1.273571, 8.510688], [4.177094, 1.256295, 16.682069], [1.483829, 4.381887, 48.32498], [1.648136, 4.545933, 7.920571], [1.596938, 4.484679, 16.129967], [4.549045, 4.178529, 8.513346], [4.550801, 4.162247, 16.686976], [0.316895, 0.166762, 2.059356], [0.389535, 0.027701, 10.277665], [0.300542, -0.162484, 18.507649], [2.603524, 3.089628, 2.0419], [2.527531, 2.945345, 10.270137], [2.619986, 2.769674, 18.494263], [1.435104, 1.516996, 4.382867], [1.302256, 1.601139, 12.619813], [1.396307, 1.492867, 20.836811], [4.45623, 1.583064, 3.829942], [4.218657, 1.299897, 12.026613], [4.205031, 1.263193, 20.341917], [1.479245, 4.431225, 4.385935], [1.606768, 4.514358, 12.620277], [1.54723, 4.438506, 20.866926], [4.285777, 4.501375, 3.843247], [4.523169, 4.213117, 12.027077], [4.513416, 4.203142, 20.309357], [5.473268, 5.96993, 6.150471], [5.43589, 5.786554, 14.369225], [3.263384, 3.030196, 6.152426], [3.297894, 2.86891, 14.376752], [3.269512, 2.844815, 22.596805], [0.031889, -0.040302, 0.001225], [5.828475, 5.824752, 8.21563], [5.826571, 5.858365, 16.41876], [2.913475, 2.909752, 8.21563], [2.913349, 2.937241, 16.419717], [5.831594, 5.801287, 4.11314], [5.827712, 5.822128, 12.323445], [5.839133, 5.87044, 20.565107], [2.911392, 2.892788, 4.102473], [2.912712, 2.907128, 12.323445], [2.905579, 2.93805, 20.561268], [2.990617, 5.596803, 2.03895], [2.955957, 5.762704, 10.273886], [2.966397, 6.062334, 18.516603], [5.742197, 2.64668, 2.045346], [5.781956, 2.851798, 10.277322], [5.758058, 3.165752, 18.510349], [2.868669, -0.1822, 6.12446], [2.869468, 0.051552, 14.373004], [0.04886, 2.728886, 6.124211], [0.043469, 2.962458, 14.369567], [0.080426, 3.111892, 22.608995], [1.37948, 1.50186, 24.295914], [1.369452, 1.526268, 32.27612], [1.370481, 1.528087, 40.277932], [4.20378, 1.276576, 24.876974], [4.24154, 1.320446, 32.907609], [4.254366, 1.333766, 40.914228], [4.432918, 1.56687, 0.289962], [1.551858, 4.452817, 24.271585], [1.580072, 4.48069, 32.294729], [1.579863, 4.482279, 40.294316], [4.4637, 4.251039, 24.902849], [4.45216, 4.274868, 32.926218], [4.444303, 4.287348, 40.927471], [4.266148, 4.490468, 0.227442], [0.402371, -0.157474, 26.600506], [0.421705, 0.025447, 34.602806], [0.429174, 0.072892, 42.593235], [2.520508, 2.992742, 26.59787], [2.509084, 2.966621, 34.602806], [2.511544, 2.966793, 42.600081], [1.373945, 1.510912, 28.905422], [1.369452, 1.526268, 36.929493], [1.393689, 1.509342, 44.914756], [4.210805, 1.286647, 28.31488], [4.24154, 1.320446, 36.298004], [4.27931, 1.355293, 44.270653], [1.559534, 4.458828, 28.916155], [1.580072, 4.48069, 36.910884], [1.595243, 4.490242, 44.892107], [4.452404, 4.265473, 28.28596], [4.45216, 4.274868, 36.279395], [4.435719, 4.298261, 44.299383], [5.431198, 5.693888, 22.599681], [5.39971, 5.730316, 30.603127], [5.399907, 5.775689, 38.606081], [5.447323, 5.952492, 46.577476], [3.30847, 2.835898, 30.600567], [3.312528, 2.834515, 38.606081], [3.322083, 2.835464, 46.596702], [5.815715, 5.851031, 24.598439], [5.825806, 5.815568, 32.601169], [5.827446, 5.808426, 40.598792], [2.911477, 2.885228, 24.594801], [2.910806, 2.900568, 32.601169], [2.911153, 2.905712, 40.603996], [2.912935, 2.921426, 0.004059], [5.817637, 5.840286, 28.604467], [5.825806, 5.815568, 36.604444], [5.835888, 5.785096, 44.584058], [2.912337, 2.890193, 28.600392], [2.910806, 2.900568, 36.604444], [2.910048, 2.901805, 44.599905], [2.924649, 5.712658, 26.596467], [2.932385, 5.707588, 34.602806], [2.937398, 5.711974, 42.606471], [5.755797, 3.023325, 26.600013], [5.723821, 2.831257, 34.602806], [5.719305, 2.772127, 42.594993], [2.889016, 0.11285, 22.592109], [2.887201, 0.094615, 30.59626], [2.889227, 0.093548, 38.606081], [2.911903, 0.018234, 46.602208], [0.099859, 3.019358, 30.601732], [0.097791, 2.969879, 38.606081], [0.055511, 2.738309, 46.5918]]}}, "run_times": ["r²SCAN relaxation of a strained layer in the DFT code, 4 runs (20 atoms): 53 to 115 s each on 16 vCPUs (Intel Xeon).", "r²SCAN bands and permittivity of a strained layer in the DFT code, 2 runs (20 atoms): 144 to 346 s each on 16 vCPUs (Intel Xeon).", "r²SCAN, HSE06, dielectric-dependent hybrid and spin–orbit levels of a strained layer in the DFT code, 2 runs (20 atoms): 159 to 344 s each on 16 vCPUs (Intel Xeon).", "r²SCAN relaxation of the superlattice (120 atoms): 629 s on 16 vCPUs (Intel Xeon)."]}